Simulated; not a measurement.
{"formula": "Ru2Ge3", "space_group": "Pbcn", "property": "point defect", "of": {"defect": "Ge vacancy", "site": ["Ge", "8d", 0.1749, 0.0666, 0.5878]}, "method": {"name": "HSE06 supercell at one k-point, with the atoms relaxed from where r²SCAN left them after a search in PBEsol, and corrected for its size, with r²SCAN's changes of energy in a larger supercell of 160 atoms", "program": "VASP 6.6.1, with our DFT code for the band gap and the permittivities, and pydefect 0.10.1 for the correction", "known_error": "This sort of defect wasn't checked systematically, but donors' levels deeper than 0.1 eV were 0.3 eV from measured ones on average, and anion vacancies' 0.5 eV; those tests had no larger supercell and no relaxation in the hybrid."}, "notes": ["An element's sites are numbered in the order in which the structure lists them.", "The remaining notes are on the crystal's structure and ground state.", "In an intermetallic compound, boride, carbide or silicide of a transition metal, the gap in r²SCAN can be too wide as well as too narrow."], "caution": "Some of these results are doubtful; see the notes after them.", "structure": {"cell": {"a": 11.462, "b": 9.248, "c": 5.726}, "sites": [["Ru", "4c", 0, 0.0434, 0.25], ["Ru", "4c", 0, 0.5741, 0.25], ["Ru", "8d", 0.2462, 0.1877, 0.2414], ["Ge", "8d", 0.074, 0.2158, 0.9591], ["Ge", "8d", 0.1344, 0.3989, 0.4025], ["Ge", "8d", 0.1749, 0.0666, 0.5878]], "relaxed_in": "r²SCAN", "starting_structure": "a calculated one from the Materials Project"}, "values": {"host_band_gap_eV": 0.87}, "ground_state": {"method": "r²SCAN", "program": "our DFT code", "energy_above_hull_meV_per_atom": 0, "magnetic_order": "none"}, "notes_on_the_results": {"notes": ["Charges from +2 to −4 were calculated, in a supercell of 80 atoms whose images lie 10.9 Å apart. There, at one mean-value k-point, away from Γ, VASP relaxed 52 defect structures with PBEsol, and then, with r²SCAN, the best at each charge that the defect held. A relaxation stops, often at its first step in the second functional, once it is predicted to gain under 4 meV more in the first or 8 meV in the second, and that gain is counted. One that runs out of steps may have up to 50 meV left. The size correction (after Kumagai and Oba) uses a static permittivity of 57 to 106 by axis, from our DFT code's perturbation theory with r²SCAN. That functional gives this crystal a direct gap of only 0.53 eV, so the permittivity is a rough one, from a coarse k-mesh that avoids the points of high symmetry. Each of three sites of Ge had its own search through the charges. The numbers here are for the site Ge3, on which the defect costs least in r²SCAN, to within 0.1 eV, in mid-gap.", "VASP then relaxed the perfect cell and seven of the defect's structures in HSE06, on the same lattice. The perfect cell's atoms moved by up to 0.01 Å, which gained 0.01 eV, and the defect's structures were given the same moves beforehand. The valence-band top is the perfect cell's highest level, moved by r²SCAN's step from its k-point to the true top, and the gap of 0.9 eV is HSE06's by our DFT code.", "With r²SCAN, VASP also relaxed the states that are stable or nearly so in a larger supercell, of 160 atoms whose images lie 14.7 Å apart, and corrected them likewise. That changed their energies by −0.05 eV at −2 and −0.10 eV at −4. HSE06 wasn't run in that cell, and its energies at those charges are given the same changes.", "As the Fermi level rises through the gap, the defect's charge seems to go from 0 to −1, then −2, then −4. (0/−1) isn't settled: at a charge of 0, a further hole may well be held like the one before it, but this method can't show by how much. (−1/−2) isn't settled: at a charge of −1, its hole might trap itself in so polar a crystal, and no distortion that would trap it was calculated. (−2/−4) isn't settled: at a charge of −3, its hole might trap itself in so polar a crystal, and no distortion that would trap it was calculated. The charge of −2 may not be stable at all, since the state at a charge of −3 may lie lower. It isn't known whether the defect can turn positive.", "Counting from the valence-band top, the study from r²SCAN's energies, in the same gap, has (0/−1) not settled; (−1/−2) not settled; (−2/−3) not settled; (−3/−4) not settled. Not all of that study's levels are settled.", "At a charge of −2, its 5 nearest Ru (at first 2.42 to 2.79 Å away) move about 0.05 Å outwards, and its 4 nearest Ge (at first 2.78 to 2.95 Å away) move by 0.1 to 0.3 Å inwards. At a charge of −4, its 5 nearest Ru (at first 2.42 to 2.79 Å away) move about 0.05 Å outwards, and its 4 nearest Ge (at first 2.78 to 2.95 Å away) move by 0.1 to 0.5 Å inwards.", "The defect's own relaxation in HSE06 gained 0.07 eV at +2, 0.16 eV at +1, 0.09 eV at 0, 0.02 eV at −2 and 0.01 eV at −4. At a charge of −2 a carrier has a wide orbital, which in so small a cell gains up to 0.11 eV too much by exchange with itself, so it may be bound that much less.", "The levels on the other sites are only for information, and are from r²SCAN's energies in the first supercell, counted from HSE06's valence-band top. On Ge1 it costs 0.46 eV more in mid-gap, and has (0/−1) not settled; (−1/−2) not settled; (−2/−4) unsettled at 0.23 eV. On Ge2 it costs 0.27 eV more in mid-gap, and has (0/−1) not settled; (−1/−2) not settled; (−2/−4) unsettled at 0.08 eV. So a lower state on another site may have been missed.", "These further numbers aren't settled. States at a charge of −1 and −3 aren't counted, since a carrier is held only weakly or loosely, and a distortion that wasn't calculated might trap it. If they are counted, then by HSE06's own states, at +2, +1, 0, −1, −2, −3 and −4, (−1/−2) lies 0.08 eV inside the valence band, (0/−1) lies 0.04 eV inside the valence band, (−3/−4) lies 0.02 eV inside the valence band, (−2/−4) lies 0.02 eV above the valence-band top, the uncounted state at a charge of −3 misses being stable by 0.05 eV and the uncounted state at a charge of −1 misses being stable by 0.08 eV. The energy of so spread a hole depends on the cell. At its one k-point, the perfect crystal's highest filled level lies 0.45 eV below the valence-band top, and the hole gains up to 0.11 eV by exchange with itself."]}, "run_times": {"this_property": ["Our DFT code, r²SCAN single point (40 atoms, 16 k-points): 32 s on 4 vCPUs (AMD EPYC).", "Our DFT code, HSE06 single point with band energies (40 atoms, 16 k-points, bands at 4 k-points): 6.2 min on 32 vCPUs (AMD EPYC).", "Our DFT code, r²SCAN single point with band energies (40 atoms, 32 k-points, bands at 4 k-points): 18 s on 16 vCPUs (AMD EPYC).", "Our DFT code, r²SCAN DFPT permittivity and Born charges with their ground state (40 atoms, 16 k-points): 25 min on 16 vCPUs (AMD EPYC).", "Our DFT code, r²SCAN DFPT Γ-point phonons with their ground state (40 atoms, 16 k-points): 6.5 h on 16 vCPUs (AMD EPYC).", "pydefect, finite-size charge corrections, 72 runs: 2 to 4 s each on 4 vCPUs, summing to 2.6 min.", "Its runs, timed or not, include those on the perfect crystal, and the semilocal search for the defect's structures."]}}